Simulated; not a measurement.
{"formula": "MnFe4IrSi2", "space_group": "P-4m2", "property": "magnetic moments under pressure", "method": {"name": "r²SCAN, from cells of slightly less and more volume with the shape and atoms relaxed, at 0 K", "program": "dft", "known_error": "In our tests of r²SCAN on three strongly magnetic metals, the net moment's fall with pressure was within 12% of the measured one in two of them, but three times too small in YFe₂, and in 29 crystals whose d ln m/d ln V was 1 or more, another meta-GGA found no magnetic order in half, and typically differed by a factor of two in the rest."}, "notes": ["The values leave out spin–orbit coupling.", "The remaining notes are on the crystal's structure and ground state.", "r²SCAN puts the magnetic metals Cr, Fe and Co too low in energy beside many of their compounds, so one that has been made can seem unstable, most of all where that element is among its competing phases.", "r²SCAN can give a metal moments that are too large, or that the real one lacks, and can choose the wrong order."], "caution": "Some of these results are doubtful; see the notes after them.", "structure": {"cell": {"a": 4.098, "c": 5.634}, "sites": [["Mn", "1a", 0, 0, 0], ["Fe", "1b", 0.5, 0.5, 0], ["Fe", "1d", 0, 0, 0.5], ["Fe", "2g", 0, 0.5, 0.2376], ["Ir", "1c", 0.5, 0.5, 0.5], ["Si", "2g", 0, 0.5, 0.7531]], "relaxed_in": "r²SCAN", "starting_structure": "a calculated one from the Open Quantum Materials Database"}, "values": {"log_moment_slope_with_log_volume": null, "hydrostatic_bulk_modulus_GPa": null}, "ground_state": {"method": "r²SCAN", "program": "dft", "energy_above_hull_meV_per_atom": 100, "magnetic_order": "ferromagnetic"}, "notes_on_the_results": {"notes": ["Under pressure the cell's shape doesn't follow smoothly, so the numbers that follow may be far off, and don't count as results. With 2% less and more volume (steps of 0.02 in ln V), and the shape and atoms relaxed, in the same magnetic order, the pressure changes by +7.41 and −17.96 GPa, which is a bulk modulus of 634 GPa. Each 1% of volume changes a by 1.37% and c by −1.73%. The integral of the spin density's size, which is 1.70 μB per atom, changes by +0.54% when squeezed and by +2.16% when stretched. Those make no single slope, as where the spin state changes. The squeezed side alone gives a d ln m/d ln V of −0.27 and the stretched side 1.08, and neither counts as a result."]}, "run_times": {"this_property": ["r²SCAN relaxation in a fixed cell, 7 runs (8 atoms, 864 k-points, spin-polarised): from 17 s to 48 s (both of those: 4 steps) on 16 vCPUs, summing to 3.6 min."]}}